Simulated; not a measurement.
{"formula": "K2Co(NO2)2Cl2", "space_group": "P-1", "property": "orbital make-up of the electronic states", "method": {"name": "r²SCAN+U (U = 2.3 eV on Co), with Löwdin's projections of the states", "program": "our DFT code", "known_error": "In our tests on eleven compounds of Cr to Ni, VASP's U, which acts on other orbitals than our DFT code's, gave the d states 1 to 9 points more of the valence edge, in one made the lowest empty state another band's, and moved the d states' centre up by up to 0.4 eV and the anion's p down by up to 0.6 in the five where those were compared, while another choice of orbitals often changes a share by 10 to 60% of itself."}, "notes": ["Our DFT code projects the states on free atoms' orbitals, made orthogonal by Löwdin's method, and our own script averages over energy, so counts and shares are approximate.", "A shell's centre is the mean energy of the middle 80% of its filled states, over all its element's atoms, and its marks are the means around their 10% and 90% points. Its count includes its share of the bonds, so a formally empty shell has one too.", "What a shell has below the lowest energy that is counted, as in the 2s bands of N, O and F, is left out, so its count can be short.", "Energies are from the valence-band top, and states are counted down to −12 eV, or −17 for K 3p. A shell may have gaps between its marks, so its centre is a mean and needn't be a level. Weight in a distant band can pull a mark far out, and the centre too.", "The U lowers the filled states of the shell that it acts on and raises the empty ones, so these figures depend on its size.", "The shares of the highest filled and the lowest empty state are means over any states that are degenerate with them. Those within 0.3 eV can differ, since a flatter band nearby can outweigh that state.", "The rest of the states lies in shells that aren't named, such as most elements' outer s, or in no orbital, as between the atoms. Most metals' empty p shells aren't projected on, so their neighbours' counts and shares take in part of that weight.", "The remaining notes are on the crystal's structure and ground state.", "In our tests on oxides, the gap in r²SCAN with a U missed measured ones by 0.5 eV on average, and was about as often too wide as too narrow.", "r²SCAN+U can choose the wrong magnetic order, or give one to a crystal that really has none."], "caution": "The crystal's structure or ground state is in some doubt; see the notes after the results.", "values": {"filled_shells": {"K 3p": {"electrons_per_atom": 6.0, "centre_eV": -12.36, "lower_mark_eV": -12.5, "upper_mark_eV": -12.1}, "Co 3d": {"electrons_per_atom": 7.2, "centre_eV": -3.14, "lower_mark_eV": -5.3, "upper_mark_eV": -0.9}, "N 2p": {"electrons_per_atom": 2.5, "centre_eV": -7.17, "lower_mark_eV": -8.5, "upper_mark_eV": -2.6}, "Cl 3p": {"electrons_per_atom": 5.7, "centre_eV": -1.87, "lower_mark_eV": -3.1, "upper_mark_eV": -1.1}, "O 2p": {"electrons_per_atom": 4.4, "centre_eV": -4.29, "lower_mark_eV": -8.8, "upper_mark_eV": -1.1}}, "shares_within_0.3_eV_of_the_valence_band_top_percent": {"O 2p": 36, "Cl 3p": 21, "Co 3d": 15, "N 2p": 14, "the rest": 14}, "shares_within_0.3_eV_of_the_conduction_band_bottom_percent": {"N 2p": 40, "O 2p": 38, "Co 3d": 17, "Cl 3p": 1, "the rest": 4}, "shares_of_the_highest_filled_state_percent": {"O 2p": 40, "Cl 3p": 18, "Co 3d": 14, "N 2p": 14, "the rest": 14}, "shares_of_the_lowest_empty_state_percent": {"N 2p": 35, "O 2p": 32, "Co 3d": 27, "Cl 3p": 2, "the rest": 4}}, "structure": {"cell": {"a": 4.124, "b": 7.25, "c": 8.18, "alpha": 59.51, "beta": 82.29, "gamma": 76.44}, "sites": [["K", "2i", 0.3857, 0.298, 0.3933], ["Co", "1a", 0, 0, 0], ["N", "2i", 0.3042, 0.2456, 0.8464], ["Cl", "2i", -0.0195, 0.9558, 0.7288], ["O", "2i", 0.1954, 0.4074, 0.6949], ["O", "2i", 0.5703, 0.2514, 0.9013]], "relaxed_in": "r²SCAN+U (U = 2.3 eV on Co)", "starting_structure": "a calculated one from the Alexandria database"}, "ground_state": {"method": "r²SCAN+U", "program": "our DFT code", "energy_above_hull_meV_per_atom": 134, "magnetic_order": "antiferromagnetic"}, "notes_on_the_results": {"notes": ["The highest energy at which K 3p holds most of the states is −12.23 eV, and the next band begins 0.65 eV above that.", "The remaining notes are on the crystal's structure and ground state.", "The crystal's relaxation moved far from the starting structure.", "The electrons with a U may settle in several states, and this is the lowest that a search found in this cell."]}, "run_times": {"this_property": ["Our DFT code, r²SCAN+U single point with density of states (22 atoms, 72 k-points, 560-point k-mesh for the density of states, spin-polarised): 6.4 min on 16 vCPUs (Intel Xeon)."]}}